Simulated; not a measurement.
{"formula": "Ag6TaVS8", "space_group": "P-4m2", "property": "Seebeck coefficient against doping and temperature", "of": {"carriers": "holes"}, "method": {"name": "Boltzmann equation at a constant relaxation time, on r²SCAN's bands with spin–orbit coupling and without rVV10", "program": "The DFT code and BoltzTraP2 26.3.1", "known_error": "In our tests on 18 doped crystals with gaps under 1 eV in r²SCAN, it missed 76 measured coefficients by 24 μV/K in the median, and nine in ten by under 100. Our checks add no k-points between the lines that a note describes, so a value can occasionally be off by several times what they show, above all where many bands cross near an edge, as in a supercell."}, "notes": ["Each mass is that of one parabolic band with as many holes and the same conductivity or Seebeck coefficient. Those are of the holes alone, and count the undoped crystal's own among them.", "The values without an axis are for grains of all orientations side by side.", "While one sign of carrier conducts, the coefficient depends on how the relaxation time changes with energy, and not on its length. The second set of values has scattering in proportion to the density of states, which in doped crystals missed measurements by more, nearly always falling short, and sometimes had the wrong sign.", "The highest power factor is sought among the dopings of 10¹⁷ to 10²¹ per cm³ that give the coefficient the carriers' own sign, and leave the Fermi level within 0.5 eV of the gap.", "Doping only moves the Fermi level in the static crystal's bands, which is crude at 10²¹ per cm³. Phonon drag and polarons are left out, and whether the crystal can be so doped or so heated isn't calculated.", "The remaining notes are on the crystal's structure and ground state.", "r²SCAN+rVV10 puts Cu's and Ag's filled d levels too high, so such a compound's gap is typically 0.6 to 1.1 eV too narrow, and can close."], "caution": "Some of these results are doubtful; see the notes after them.", "structure": {"cell": {"a": 8.437, "c": 5.973}, "sites": [["Ag", "1a", 0, 0, 0], ["Ag", "1b", 0.5, 0.5, 0], ["Ag", "4i", 0.2479, 0.2479, 0.5], ["Ta", "1c", 0.5, 0.5, 0.5], ["V", "1d", 0, 0, 0.5], ["S", "4j", 0.2159, 0, 0.2827], ["S", "4k", 0.2738, 0.5, 0.2752]], "relaxed_in": "r²SCAN+rVV10", "starting_structure": "a calculated one from the Open Quantum Materials Database"}, "values": {"net_doping_per_cm3": [1e+18, 1e+19, 1e+20, 1e+21], "seebeck_coefficient_microvolt_per_K": {"300 K": [538, 347, 192, 74], "600 K": [678, 481, 291, 119], "900 K": [583, 527, 336, 147]}, "seebeck_coefficient_with_scattering_by_density_of_states_microvolt_per_K": {"300 K": [423, 231, 86, 44], "600 K": [563, 367, 189, 77], "900 K": [559, 444, 256, 103]}, "seebeck_coefficient_by_axis_microvolt_per_K": {"a": {"300 K": [539, 347, 193, 73], "600 K": [678, 480, 290, 116], "900 K": [626, 525, 332, 141]}, "c": {"300 K": [537, 345, 190, 75], "600 K": [679, 482, 292, 125], "900 K": [516, 530, 343, 157]}}, "conductivity_over_relaxation_time_1e18_per_ohm_m_s": {"300 K": [0.029, 0.29, 2.8, 27], "600 K": [0.027, 0.27, 2.7, 25], "900 K": [0.055, 0.25, 2.4, 22]}, "conductivity_over_relaxation_time_by_axis_1e18_per_ohm_m_s": {"a": {"300 K": [0.028, 0.27, 2.7, 26], "600 K": [0.026, 0.26, 2.6, 24], "900 K": [0.05, 0.24, 2.3, 21]}, "c": {"300 K": [0.032, 0.31, 3.0, 29], "600 K": [0.029, 0.29, 2.9, 27], "900 K": [0.064, 0.28, 2.7, 25]}}, "undoped_seebeck_coefficient_microvolt_per_K": {"600 K": 708, "900 K": 543}, "undoped_seebeck_coefficient_with_scattering_by_density_of_states_microvolt_per_K": {"600 K": 809, "900 K": 568}, "undoped_seebeck_coefficient_by_axis_microvolt_per_K": {"a": {"600 K": 864, "900 K": 622}, "c": {"600 K": 487, "900 K": 428}}, "undoped_conductivity_over_relaxation_time_1e18_per_ohm_m_s": {"600 K": 0.001, "900 K": 0.042}, "undoped_conductivity_over_relaxation_time_by_axis_1e18_per_ohm_m_s": {"a": {"600 K": 0.00092, "900 K": 0.037}, "c": {"600 K": 0.0013, "900 K": 0.051}}, "undoped_carriers_of_each_sign_per_cm3": {"600 K": 3.4e+16, "900 K": 1.5e+18}, "fermi_level_below_the_valence_band_top_eV": {"300 K": [-0.08, -0.02, 0.06, 0.19], "600 K": [-0.25, -0.13, 0.0, 0.17], "900 K": [-0.38, -0.26, -0.08, 0.15]}, "conductivity_mass_in_electron_masses": {"300 K": [0.97, 0.98, 1.0, 1.1], "600 K": [1.0, 1.0, 1.1, 1.1], "900 K": [1.1, 1.1, 1.2, 1.3]}, "seebeck_mass_in_electron_masses": {"300 K": [1.4, 1.5, 1.9, 2.6], "600 K": [2.1, 2.1, 2.2, 2.2], "900 K": [2.1, 2.1, 2.1, 2.0]}, "highest_power_factor_over_relaxation_time_1e10_W_per_m_K2_s": {"300 K": 16, "600 K": 37, "900 K": 50}, "doping_at_that_power_factor_per_cm3": {"300 K": 6e+20, "600 K": 6e+20, "900 K": 7e+20}, "seebeck_coefficient_at_that_power_factor_microvolt_per_K": {"300 K": 102, "600 K": 152, "900 K": 172}, "gap_of_these_bands_eV": 0.97}, "ground_state": {"method": "r²SCAN+rVV10", "program": "dft", "energy_above_hull_meV_per_atom": 46, "magnetic_order": "none"}, "notes_on_the_results": {"notes": ["The undoped crystal's own electrons and holes change the coefficient by 10 μV/K or more up to 10¹⁸ per cm³ at 900 K, and the second set's often at heavier doping and lower temperature too. Those values hang on the gap, and on giving electrons and holes the same relaxation time. r²SCAN usually makes a gap too narrow. HSE06 gives these bands a gap of 1.84 eV.", "The bands have a gap of 0.97 eV, against a gap of 1.02 eV without spin–orbit coupling.", "Within 0.3 eV of their top, the valence bands have maxima at Z (one valley), at Z (one valley, shared by 2 bands, 0.07 eV lower) and at A (one valley, 0.19 eV lower). Valleys with a barrier of under 15 meV between them count as one. Where two bands cross, the interpolation can make the crossing look like a valley.", "The sums count the calculated bands' states within 1.2 eV of the band edges, with BoltzTraP2's limit on the Fermi function's argument (fd._FD_XMAX) set to 60. For the second set, our script finds the mean squared velocity at each energy in bins of 0.005 meV, on up to eight randomly shifted k-meshes.", "BoltzTraP2 interpolated the bands from 370 k-points that symmetry leaves distinct, and misses further points near the edges by about 1 meV. The crystal's lattice planes lie up to 8.4 Å apart, so each k-point near a band edge was put on a line of 20 across the zone, at right angles to those planes. As a check, the sums were repeated with lines of half as many, with other random shifts. That changes the given tables of Seebeck coefficients and conductivities by 2% or less, with a coefficient's size taken as at least 86 μV/K and at most 500.", "The undoped values hang on the gap, and the coefficient above all on the assumption that electrons and holes have the same relaxation time. At 600 K they hold only for a perfect crystal, since a real one's defects can outnumber so few carriers. At 300 K so few carriers cross the gap that they aren't given."]}, "run_times": {"this_property": ["r²SCAN single point, 2 runs (16 atoms): 15 s (24 k-points) and 42 s (175 k-points) on 4 vCPUs (AMD EPYC).", "r²SCAN single point with band energies (16 atoms, 24 k-points, bands at 59 k-points): 20 s on 16 vCPUs (AMD EPYC).", "r²SCAN single point with band energies (16 atoms, 24 k-points, bands at 24 k-points): 28 s on 4 vCPUs (AMD EPYC).", "r²SCAN+SOC single point with band energies, 2 runs (16 atoms, 24 k-points): 40 s (bands at 24 k-points) and 2.4 min (bands at 133 k-points) on 16 vCPUs (Intel Xeon).", "r²SCAN+SOC single point with band energies, 2 runs (16 atoms, 24 k-points): 2.5 min (bands at 129 k-points) and 6.2 min (bands at 130 k-points) on 16 vCPUs (Intel Xeon).", "BoltzTraP2, band interpolation and Boltzmann transport, 2 runs (16 atoms, 24 bands): 15 s (160 irreducible k-points) and 19 s (370 irreducible k-points) on 4 vCPUs (AMD EPYC).", "BoltzTraP2, band interpolation and search for valleys (16 atoms, 24 bands, 117 irreducible k-points): 3 s on 4 vCPUs (AMD EPYC).", "Together these used 3.4 vCPU-hours."]}}